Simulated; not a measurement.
{"formula": "Ag5SiO4", "space_group": "Pnnm", "property": "surface energy and band edges", "of": {"face": "(0 1 0)", "termination": "O, with 2 O at 0.40 Å beneath it as cut"}, "method": {"name": "r²SCAN on a slab, with HSE06 for the band edges that are marked so", "program": "dft", "known_error": "In our tests on ten faces, ionisation energies were on average 0.4 eV off in HSE06 and 0.8 in r²SCAN, and up to 1.1 and 1.7 too low (MgO), and seven faces' affinities 0.3 and 0.4 eV off on average, and up to 0.9 and 1.2; the surface energy is untested."}, "notes": ["The band edges are the crystal's own, and leave out the face's states in the gap.", "The cut breaks 14.2 Ag–O (2.33 to 2.34 Å) bonds per nm², besides 7.1 Ag–Ag (3.03 Å) and 7.1 Ag–O (3.12 Å) contacts, for the two new faces together.", "The slab is bare and stoichiometric. A learned potential (PET-OMat) chose its cut and starting positions, from which r²SCAN relaxed it, with its middle held. A reconstruction may have been missed.", "The remaining notes are on the crystal's structure and ground state.", "r²SCAN puts Cu's and Ag's filled d levels too high, so such a compound's gap is typically 0.8 to 1.5 eV too narrow, and can close."], "structure": {"cell": {"a": 8.962, "b": 10.036, "c": 6.3}, "sites": [["Ag", "4g", 0.2068, 0.09, 0], ["Ag", "8h", 0.0658, 0.879, 0.2207], ["Ag", "8h", 0.1085, 0.3788, 0.264], ["Si", "4g", 0.2383, 0.6193, 0], ["O", "4g", 0.2638, 0.4562, 0], ["O", "4g", 0.3995, 0.6983, 0], ["O", "8h", 0.1465, 0.6581, 0.2168]], "relaxed_in": "r²SCAN", "starting_structure": "a calculated one from the Materials Project", "slab": {"atoms": 120, "thickness_A": 30.1, "surface_cell": {"a": 6.3, "b": 8.96, "gamma": 90.0}}}, "values": {"surface_energy_J_per_m2": 0.62, "ionisation_energy_eV": 5.89, "electron_affinity_eV": 5.04, "ionisation_energy_hse06_eV": 6.39, "electron_affinity_hse06_eV": 4.86, "gap_at_face_eV": 0.57, "filled_surface_states_above_valence_top_eV": 0.13, "empty_surface_states_below_conduction_bottom_eV": 0.15, "tensile_surface_stress_averaged_over_directions_N_per_m": 0.9, "outer_atoms_move_out_from_slab_middle_A": {"O": -0.2}}, "ground_state": {"method": "r²SCAN", "program": "dft", "energy_above_hull_meV_per_atom": 8, "magnetic_order": "none"}, "run_times": {"this_property": ["The learned potential PET-OMat, first guess at the structure, which DFT may not use (40 atoms): 12 s on 4 vCPUs (AMD EPYC).", "The learned potential PET-OMat, screening and relaxations of candidate slabs, 4 runs: from 2.0 min (at most 128 atoms, 1 face) to 14 min (at most 128 atoms, 12 faces) on 16 vCPUs (AMD EPYC), summing to 26 min.", "r²SCAN relaxation in a fixed cell, 7 runs (cell with vacuum): from 43 s (80 atoms, 8 k-points, 6 steps) to 4.7 min (120 atoms, 8 k-points, 6 steps) on 16 vCPUs, summing to 15 min.", "r²SCAN single point, 12 runs: from 18 s (80 atoms, 6 k-points, cell with vacuum) to 5.1 min (120 atoms, 54 k-points, cell with vacuum) on 16 vCPUs, summing to 22 min.", "r²SCAN single point with band energies, 4 runs: from 23 s (40 atoms, 54 k-points, bands at 1 k-point) to 8.0 min (120 atoms, 20 k-points, bands at 16 k-points, cell with vacuum) on 16 vCPUs (Intel Xeon), summing to 12 min.", "HSE06 single point with band energies (40 atoms, 36 k-points, bands at 5 k-points): 2.0 min on 32 vCPUs (Intel Xeon).", "HSE06 single point with band energies (40 atoms, 36 k-points, bands at 1 k-point): 81 s on 32 vCPUs (AMD EPYC).", "HSE06 single point, 3 runs (80 atoms, cell with vacuum): from 5.3 min to 10 min (both of those: 6 k-points) on 16 vCPUs, summing to 21 min.", "Together these used 27 vCPU-hours.", "These runs were for 3 cuts of its faces together."]}}